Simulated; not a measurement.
{"formula": "CdZnSe2", "space_group": "R3m", "property": "a calculation that gave no result", "of": {"calculation": "a switching path"}, "method": {"name": "a switching path, for the crystal as relaxed in r²SCAN+rVV10", "program": "The DFT code for the ground state"}, "notes": ["The remaining notes are on the crystal's structure and ground state.", "The gap in r²SCAN+rVV10 is typically 20 to 30% too narrow, by our tests."], "structure": {"cell": {"a": 4.135, "c": 20.51}, "sites": [["Cd", "3a", 0, 0, 0], ["Zn", "3a", 0, 0, 0.4974], ["Se", "3a", 0, 0, 0.1282], ["Se", "3a", 0, 0, 0.6161]], "relaxed_in": "r²SCAN+rVV10", "starting_structure": "a calculated one from the Materials Project"}, "ground_state": {"method": "r²SCAN+rVV10", "program": "dft", "energy_above_hull_meV_per_atom": 27, "magnetic_order": "none"}, "notes_on_the_results": {"notes": ["The polarisation would be the change from a reference, a non-polar structure halfway to the reversed crystal, and each one that DFT was given couldn't be relaxed, or changed too far as it relaxed. The search found only far references, which take a large shear, or a shift of over 1.2 Å for some atom or 0.56 Å as a root mean square. A real crystal may well not switch by so long a route.", "The remaining notes are on the crystal's structure and ground state.", "Another structure of this formula, one built by analogy in space group I-42d, lies 23 meV per atom below the crystal."]}, "run_times": {"this_calculation": ["The learned potential PET-OMat, screening of polarisation-switching paths (4 atoms, 2 paths): 12 s on 4 vCPUs (AMD EPYC).", "r²SCAN+rVV10 relaxation, 4 runs (4 atoms): from 20 s (240 k-points, 6 steps) to 34 s (240 k-points, 5 steps) on 4 vCPUs (Intel Xeon), summing to 2.0 min.", "r²SCAN+rVV10 relaxation, 3 runs (4 atoms, 5 steps): from 8 s (500 k-points) to 34 s (2,592 k-points) on 16 vCPUs (Intel Xeon), summing to 52 s.", "Together these used 23 vCPU-minutes."]}}